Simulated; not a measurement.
{"formula": "AgScSe2", "space_group": "P-3m1", "property": "lattice thermal conductivity", "of": {"temperature_K": 300}, "method": {"name": "the phonons' Boltzmann equation with three-phonon, four-phonon and isotope scattering, and wave-like tunnelling between branches, on forces from r²SCAN", "program": "The DFT code, phono3py 4.13 and FourPhonon 1.3, with our own scripts for the force constants", "known_error": "In our tests near 300 K, some in PBEsol, crystals that were too anharmonic for this method or had imaginary modes came out at 0.3 to 4 times the measured value."}, "notes": ["The crystal is taken as perfectly ordered, and any mixing of its elements on one kind of site, as in a solid solution, would usually lower the conductivity, and greatly if their masses differ widely.", "Wavevectors q are in the reciprocal axes of the conventional cell.", "The remaining notes are on the crystal's structure and ground state.", "r²SCAN puts Cu's and Ag's filled d levels too high, so such a compound's gap is typically 0.6 to 1.1 eV too narrow, and can close."], "caution": "Some of these results are doubtful; see the notes after them.", "structure": {"cell": {"a": 3.896, "c": 6.627}, "sites": [["Ag", "1a", 0, 0, 0], ["Sc", "1b", 0, 0, 0.5], ["Se", "2d", "1/3", "2/3", 0.2683]], "relaxed_in": "r²SCAN", "starting_structure": "a calculated one from the Materials Project"}, "values": {"conductivity_W_per_m_K": null}, "ground_state": {"method": "r²SCAN", "program": "dft", "energy_above_hull_meV_per_atom": 0, "magnetic_order": "none"}, "notes_on_the_results": {"notes": ["The conductivity isn't settled, since at 300 K the calculated widths of its phonons are on average 8.7% of their frequencies, and we trust this perturbation theory only up to 8%. The fitted force constants give no imaginary phonon.", "The solution itself came to 1.03 W/(m K), as a mean over directions. That and the figures below may be far off, and count as no values. In our tests, crystals that were too anharmonic mostly came out at 0.4 to 0.9 times their measured conductivities, but CuI at 4 times. The force constants were fitted to the forces in 108 randomly displaced supercells, with Born charges found by perturbation theory with r²SCAN.", "By direction, the solution came to 1.22 W/(m K) in the plane of a and b, and 0.63 along c.", "The heat capacity is 1.83 MJ/(m³ K). In displacements as large as classical thermal motion's, the cubic forces are 22% of the harmonic ones. The strongest bonds set that figure, which says little of a loosely held atom. Over all the modes, most of which carry little heat, the phonons' widths are on average 8.7% of their frequencies. Four-phonon collisions make 24% of the scattering of those that carry the heat.", "Half of the heat is carried by phonons below 105 cm⁻¹, and nine tenths below 239, in a spectrum that reaches 299. Half is carried by free paths of over 1.7 nm, in modes that hold 6.1% of the heat capacity. Half is carried by phonons that are faster than 2.1 km/s, and half by those that live longer than 0.75 ps. These medians follow whichever modes still carry the heat, so more scattering can raise them.", "By frequency, in steps of 50 cm⁻¹ from zero, the shares of the heat are 33, 14, 17, 9, 19 and 7%. By branch, counted from the lowest at each wavevector, the first 6 carry 5, 18, 13, 7, 10 and 8%, and the other 6 together 40%.", "These are the 8 modes with the largest shares of the heat on this mesh of 3,971 wavevectors, each with its number of equivalent wavevectors, its frequency, speed and lifetime, and their joint share: branch 2 at q = (1/19, 0, 0), ×6, 12 cm⁻¹, 2.1 km/s, 69 ps, 5.1%; branch 3 at q = (1/19, 0, 0), ×6, 22 cm⁻¹, 3.9 km/s, 17 ps, 4.1%; branch 3 at q = (0, 0, 1/11), ×2, 20 cm⁻¹, 4.2 km/s, 32 ps, 2.8%; branch 2 at q = (0, 1/19, 1/11), ×6, 15 cm⁻¹, 2.1 km/s, 38 ps, 2.1%; branch 2 at q = (1/19, 0, 1/11), ×6, 15 cm⁻¹, 2.2 km/s, 25 ps, 1.6%; branch 11 at q = (1/19, 0, 1/11), ×6, 220 cm⁻¹, 10 km/s, 0.74 ps, 0.7%; branch 3 at q = (1/19, 0, 1/11), ×6, 27 cm⁻¹, 3.6 km/s, 3.7 ps, 0.6%; branch 11 at q = (0, 1/19, 1/11), ×6, 218 cm⁻¹, 9.9 km/s, 0.72 ps, 0.6%. The modes nearest Γ also stand for the longer waves that the mesh misses, so their shares, and those of the lowest frequencies, depend on the mesh. The four-phonon rates are sampled at random, so the lifetime and share of a mode that is scattered mostly that way can be far off.", "It would be 33% higher without four-phonon scattering, the same with one isotope of each element, and 1% lower by relaxation times, which treat every collision as resisting the flow. Tunnelling between modes gives 17% of it, or 0.18 W/(m K), which is left out of the shares of the heat above. Our own correction for the longest sound waves, which phono3py's mesh samples poorly, gives 6% of the conductivity. In grains of 100 nm, whose walls scatter every phonon, it is 0.93 W/(m K), or 90% as much. Of the heat in those grains, tunnelling aside, half is carried below 116 cm⁻¹ and nine tenths below 243, and the lowest three branches carry 29%. With the bulk crystal's tunnelling, the conductivity within such a grain is 1.12 W/(m K) along a, 1.12 along b and 0.54 along c. Tunnelling isn't calculated again for the mean values without four-phonon scattering, with one isotope of each element and in grains, but is held at 0.18 W/(m K).", "By the fitted force constants, the lowest optical mode at Γ is 51 cm⁻¹, moving the atoms mostly perpendicular to c, with 65% of its kinetic energy on Ag, 24% on Se and 11% on Sc; and the lowest mode of the waves that double the cell, at A, is 32 cm⁻¹, moving the atoms mostly perpendicular to c, with 74% of its kinetic energy on Se and 26% on Sc. Under 40 cm⁻¹ the fit can be off by tens of cm⁻¹, and can hide a weak instability.", "At 300 K its phonons are strongly damped. Heat then also shifts their frequencies, which is left out, and can change the value by a third or more.", "A separate calculation of its harmonic spectrum, by frozen waves, found no imaginary mode at its own wavevectors."]}, "run_times": {"this_property": ["Drawing of randomly displaced supercells: 2 s on 4 vCPUs (Intel Xeon).", "r²SCAN single point, 100 runs: from 13 s (16 atoms, 20 k-points) to 46 s (32 atoms, 12 k-points) on 4 vCPUs (AMD EPYC), summing to 45 min.", "r²SCAN single point, 12 runs: from 12 s (28 atoms, 20 k-points) to 28 s (32 atoms, 36 k-points) on 16 vCPUs (AMD EPYC), summing to 3.6 min.", "r²SCAN DFPT permittivity and Born charges with their ground state (4 atoms, 196 k-points, 726-point k-mesh for the density and further k-points of its own for the field's response): 62 s on 4 vCPUs (AMD EPYC).", "phono3py and FourPhonon, phonon Boltzmann transport with three-phonon scattering and randomly sampled four-phonon processes, after a fit of force constants to given forces (4 atoms, 3,971 three-phonon q-points): 4.0 min on 16 vCPUs (Intel Xeon).", "Together these used 5.1 vCPU-hours."]}}